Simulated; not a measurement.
{"formula": "ZrNbAs", "space_group": "Pnma", "property": "electric field gradients and quadrupole couplings", "method": {"name": "r²SCAN", "program": "dft", "known_error": "In our tests on 74 crystals, 83 quadrupole couplings of various elements lay typically 10% from the measured ones, and within 25% four times in five, though small ones can be far off."}, "notes": ["The gradients are for atoms at rest. Vzz is the tensor's principal value of largest size. A coupling is the size of eQVzz/h, for the isotope's tabulated quadrupole moment Q (Stone, IAEA, INDC(NDS)-0833, 2021)."], "caution": "Some of these results are doubtful; see the notes after them.", "values": {"sites": {"Zr": {"Vzz_1e21_V_per_m2": 2.04, "asymmetry": 0.96, "isotope": "91Zr", "quadrupole_coupling_size_MHz": 8.7, "highest_NQR_line_MHz": 2.31}, "Nb": {"Vzz_1e21_V_per_m2": -5.22, "asymmetry": 0.35, "isotope": "93Nb", "quadrupole_coupling_size_MHz": 40.4, "highest_NQR_line_MHz": 6.67}, "As": {"Vzz_1e21_V_per_m2": 4.28, "asymmetry": 0.19, "Vzz_axis": "at 85° to its shortest bond (to Nb)", "isotope": "75As", "quadrupole_coupling_size_MHz": 32.2, "highest_NQR_line_MHz": 16.2}}}, "structure": {"cell": {"a": 7.045, "b": 3.645, "c": 8.539}, "sites": [["Zr", "4c", 0.0433, 0.25, 0.1676], ["Nb", "4c", 0.1343, 0.25, 0.5596], ["As", "4c", 0.2539, 0.25, 0.858]], "relaxed_in": "r²SCAN", "starting_structure": "a calculated one, made by putting other elements into a structure from the Materials Project or the Crystallography Open Database and relaxing it with the learned potential PET-OMat"}, "ground_state": {"method": "r²SCAN", "program": "dft", "energy_above_hull_meV_per_atom": 0, "magnetic_order": "none"}, "notes_on_the_results": {"notes": ["By Löwdin's projections, As's p orbital along the axis of Vzz holds 1.24 electrons, and the two across it 1.25 each on average. These counts move charge from anions to cations, so they compare only between sites with like neighbours, and to about 0.03 electron. In our tests an imbalance of under 0.2 electron followed the gradient poorly.", "At Zr and Nb, a coarser mesh of k-points may change the gradient by up to a quarter, or by 0.04 × 10²¹ V/m² where it is small.", "Where the asymmetry is near 1, Vzz's sign and axis say little."]}, "run_times": {"this_property": ["r²SCAN single point with electric field gradients (12 atoms, 840 k-points): 14 s on 16 vCPUs (AMD EPYC).", "r²SCAN single point with electric field gradients (12 atoms, 400 k-points): 31 s on 4 vCPUs (AMD EPYC).", "r²SCAN single point (12 atoms, 400 k-points): 51 s on 4 vCPUs (AMD EPYC).", "Together these used 9.2 vCPU-minutes."]}}